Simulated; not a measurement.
{"formula": "Sr2MnMoO6", "space_group": "P1", "property": "band gap", "method": {"name": "HSE06, without phonons or spin–orbit coupling", "program": "dft", "known_error": "In our tests on 44 magnetic insulators of 3d metals, HSE06 missed the measured gap, mostly an edge of absorption, by 0.7 eV on average, and was usually too wide."}, "notes": ["Whether the gap is direct is judged in the zone of the magnetic cell, which is twice as large as the crystal's primitive cell and folds its bands.", "An atomic sphere holds only a third to three quarters of a 4d or 5d ion's spin.", "The remaining notes are on the crystal's structure and ground state.", "The gap in r²SCAN+U may be too narrow, but a U on Mo or W can also open a gap in a crystal that is really a metal.", "r²SCAN+U can choose the wrong magnetic order, or give one to a crystal that really has none."], "caution": "Some of these results are doubtful; see the notes after them.", "structure": {"cell": {"a": 5.591, "b": 5.678, "c": 9.78, "alpha": 73.02, "beta": 72.82, "gamma": 59.67}, "sites": [["Sr", "1a", 0, 0, 0], ["Sr", "1a", 0.2309, 0.2261, 0.2698], ["Sr", "1a", 0.4816, 0.4804, 0.5346], ["Sr", "1a", 0.7431, 0.7534, 0.7556], ["Mn", "1a", 0.1147, 0.1161, 0.6403], ["Mn", "1a", 0.6153, 0.6168, 0.1389], ["Mo", "1a", 0.3666, 0.3753, 0.8978], ["Mo", "1a", 0.8581, 0.8536, 0.3837], ["O", "1a", 0.0199, 0.5354, 0.0318], ["O", "1a", 0.0144, 0.9531, 0.4912], ["O", "1a", 0.1932, 0.6937, 0.2559], ["O", "1a", 0.2125, 0.2923, 0.7808], ["O", "1a", 0.2674, 0.757, 0.7556], ["O", "1a", 0.4556, 0.0231, 0.0291], ["O", "1a", 0.4895, 0.0271, 0.5205], ["O", "1a", 0.5613, 0.4808, 0.9765], ["O", "1a", 0.6654, 0.7341, 0.3092], ["O", "1a", 0.7513, 0.1901, 0.2542], ["O", "1a", 0.7509, 0.1988, 0.7541], ["O", "1a", 0.9653, 0.4912, 0.5216]], "relaxed_in": "r²SCAN+U (U = 1.7 eV on Mn and 2.7 eV on Mo)", "starting_structure": "a calculated one from the Materials Project"}, "values": {"band_gap_eV": 0.96, "gap_type": "indirect", "least_direct_gap_eV": 1.24, "sizes_of_the_largest_moments_within_atomic_spheres_μB": {"Mn": 4.07, "Mo": 0.47}}, "measured": ["Measured on Sr2MnMoO6 (P21/c): ordered moment 4.17 μB (for Mn, 1.8 K, neutron powder diffraction)."], "ground_state": {"method": "r²SCAN+U", "program": "dft", "energy_above_hull_meV_per_atom": 11, "band_gap_eV": 0.71, "magnetic_order": "antiferromagnetic"}, "notes_on_the_results": {"notes": ["HSE06 can hold up moments and open a false gap in a compound of a 4d or 5d metal that is really a metal, as many ruthenates and molybdates are.", "The remaining notes are on the crystal's structure and ground state.", "Started from a learned potential's guess instead, DFT relaxes the crystal into another form, with space group C2/m and 12.83 Å³ per atom, which is 8 meV per atom lower.", "The crystal lies 11 meV per atom above another structure of this formula, a measured one (COD 1532956) in space group P2_1/c."]}, "run_times": {"this_property": ["HSE06 single point with band energies, 2 runs (40 atoms, 18 k-points, bands at 8 k-points, spin-polarised): 1.8 to 1.9 min each on 32 vCPUs (AMD EPYC).", "PBEsol+U single point, 2 runs (40 atoms, 8 k-points, spin-polarised): 28 to 32 s each on 4 vCPUs (AMD EPYC).", "PBEsol+U search for the lowest filling of the orbitals (40 atoms, 8 k-points, spin-polarised, light settings): 69 s on 16 vCPUs (AMD EPYC).", "Together these used 2.4 vCPU-hours."]}}